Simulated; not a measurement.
{"formula": "Y2Pd2In", "space_group": "C2/c", "property": "Bader charges", "method": {"name": "r²SCAN, with Bader's analysis of the density", "program": "our DFT code", "known_error": "In our tests on over 100 crystals, our DFT code's and VASP's mean charges of an element differed by 0.01 e in the median, and by about 0.3 e at most, in perchlorates, where our DFT code's match a calculation with all the electrons."}, "notes": ["A Bader charge is not an oxidation state: in a salt it's usually smaller, and in an alloy it also counts how the atoms share the space.", "Our own script averages the atoms' charges, and gives any maximum of the density on a bond between two like atoms of a non-metal or metalloid to those atoms.", "Electrons between the atoms, as in an electride, count as an atom's unless the density has a maximum there."], "caution": "The crystal's structure or ground state is in some doubt; see the notes after the results.", "values": {"mean_charges_e": {"Y": 1.64, "Pd": -1.34, "In": -0.6}, "mean_basin_volumes_Å3": {"Y": 16.6, "Pd": 25.2, "In": 26.5}}, "structure": {"cell": {"a": 10.058, "b": 5.531, "c": 8.236, "beta": 106.05}, "sites": [["Y", "8f", 0.1495, 0.1633, 0.149], ["Pd", "8f", 0.1333, 0.3605, 0.4989], ["In", "4e", 0, 0.6868, 0.25]], "relaxed_in": "r²SCAN", "starting_structure": "a calculated one from the Alexandria database"}, "ground_state": {"method": "r²SCAN", "program": "our DFT code", "energy_above_hull_meV_per_atom": 53, "magnetic_order": "none"}, "notes_on_the_results": {"notes": ["The remaining notes are on the crystal's structure and ground state.", "The crystal lies 53 meV per atom above another structure of this formula, one from the Materials Project in space group P4/mbm."]}, "run_times": {"this_property": ["Our DFT code, r²SCAN single point with Bader charges (10 atoms, 405 k-points): 8 s on 16 vCPUs (AMD EPYC)."]}}